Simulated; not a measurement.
{"formula": "BaPt2Ga2", "space_group": "P2_1/c", "property": "plasma frequency and Fermi velocity", "method": {"name": "r²SCAN", "program": "The DFT code and BoltzTraP2 26.3.1", "known_error": "In our tests on 28 metals, its plasma frequencies missed the measured ones by 13% in the median and were mostly too high, most of all in the magnets Fe and FeSn, at 1.7 and 2.6 times the measured."}, "notes": ["BoltzTraP2 interpolated the bands from 959 irreducible k-points. The sums over the Fermi surface are at 300 K, without spin–orbit coupling. The plasma frequency is Drude's, unscreened. All electrons are taken to have one mean free path λ, which isn't calculated. Correlations that make electrons heavier are left out."], "caution": "The crystal's structure or ground state is in some doubt; see the notes after the results.", "values": {"plasma_frequency_eV": 2.55, "rms_fermi_velocity_1e5_m_per_s": 3.8, "resistivity_times_mean_free_path_1e-16_ohm_m2": 31.0, "lowest_plasma_frequency_eV": 1.87, "highest_plasma_frequency_eV": 3.21, "resistivity_times_mean_free_path_along_best_axis_1e-16_ohm_m2": 21.8, "resistivity_times_mean_free_path_along_worst_axis_1e-16_ohm_m2": 51.7}, "structure": {"cell": {"a": 8.483, "b": 6.612, "c": 8.208, "beta": 95.76}, "sites": [["Ba", "4e", 0.2333, 0.1097, 0.0007], ["Pt", "4e", 0.145, 0.6711, 0.1747], ["Pt", "4e", 0.3727, 0.5981, 0.8936], ["Ga", "4e", 0.074, 0.5755, 0.8741], ["Ga", "4e", 0.4414, 0.6536, 0.1914]], "relaxed_in": "r²SCAN", "starting_structure": "a calculated one from the Materials Project"}, "ground_state": {"method": "r²SCAN", "program": "dft", "energy_above_hull_meV_per_atom": 0, "magnetic_order": "none"}, "notes_on_the_results": {"notes": ["The plasma frequency is 3.21 eV at 41° from a, 2.38 along b and 1.87 at 41° from the normal to the ab plane, with a root mean square of 2.55.", "The resistivity times λ is 21.8 × 10⁻¹⁶ Ω m² at 40° from a, 31.8 along b and 51.7 at 40° from the normal to the ab plane, with a harmonic mean of 31.0.", "The remaining notes are on the crystal's structure and ground state.", "Learned potentials relaxed some other structures of this formula and put them higher, and DFT didn't calculate them, so one may still be lower."]}, "run_times": {"this_property": ["r²SCAN single point with band energies, 8 runs (20 atoms, 96 k-points): from 43 s (bands at 136 k-points) to 2.0 min (bands at 55 k-points) on 16 vCPUs, summing to 9.0 min.", "BoltzTraP2, band interpolation and Boltzmann transport, 4 runs (20 atoms): from 2 s (6 bands, 55 irreducible k-points) to 6 s (7 bands, 959 irreducible k-points) on 4 vCPUs (AMD EPYC), summing to 14 s.", "Together these used 2.4 vCPU-hours."]}}